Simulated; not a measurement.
{"formula": "FeBrCl5", "space_group": "C2", "property": "band gap", "method": {"name": "HSE06, without phonons or spin–orbit coupling", "program": "dft", "known_error": "In our tests on 44 magnetic insulators of 3d metals, HSE06 missed the measured gap, mostly an edge of absorption, by 0.7 eV on average, and was usually too wide."}, "notes": ["Whether the gap is direct is judged in the zone of the magnetic cell, which is twice as large as the crystal's primitive cell and folds its bands.", "HSE06 can hold up moments and open a false gap in a compound that is really a metal, as many with one d electron or a mixed valence are.", "The remaining notes are on the crystal's structure and ground state.", "r²SCAN+U+rVV10 can choose the wrong magnetic order, or give one to a crystal that really has none."], "caution": "The crystal's structure or ground state is in some doubt; see the notes after the results.", "structure": {"cell": {"a": 10.497, "b": 6.157, "c": 7.656, "beta": 130.77}, "sites": [["Fe", "2a", 0, 0, 0], ["Br", "2b", 0, 0.4073, 0.5], ["Cl", "2a", 0, 0.3559, 0], ["Cl", "4c", 0.1423, 0.9293, 0.8893], ["Cl", "4c", 0.2261, 0.8794, 0.3786]], "relaxed_in": "r²SCAN+U+rVV10 (U = 2.5 eV on Fe)", "starting_structure": "a calculated one from the Alexandria database"}, "values": {"band_gap_eV": 0.5, "gap_type": "indirect", "least_direct_gap_eV": 0.75, "sizes_of_the_largest_moments_within_atomic_spheres_μB": {"Fe": 3.59, "Cl": 0.16}}, "ground_state": {"method": "r²SCAN+U+rVV10", "program": "dft", "energy_above_hull_meV_per_atom": 148, "band_gap_eV": 0.0, "magnetic_order": "antiferromagnetic", "kind_of_order_is_decided_in_this_method": false}, "notes_on_the_results": {"notes": ["The structure was relaxed as a metal's, since r²SCAN+U+rVV10 leaves it no gap.", "The remaining notes are on the crystal's structure and ground state.", "The crystal's relaxation began in space group Imm2 with 7 atoms in the primitive cell, and didn't keep that symmetry.", "The magnetic order is undecided, since the orders that were compared may have ended in different structures or states.", "Against the structure on which the magnetic orders were first compared, the lowest one's relaxation strains the crystal by up to 14.7% and shifts atoms by up to 1.33 Å.", "The crystal comes out as a metal with its U, which suits insulators: a U favours moments, and an order of charges or orbitals that would open a gap can be missed."]}, "run_times": {"this_property": ["HSE06 single point with band energies, 3 runs (14 atoms, 50 k-points, spin-polarised): from 46 s to 51 s (both of those: bands at 7 k-points) on 32 vCPUs (Intel Xeon), summing to 2.4 min.", "PBEsol+U single point, 2 runs (14 atoms, 9 k-points, spin-polarised): 6 to 7 s each on 4 vCPUs (Intel Xeon).", "PBEsol+U search for the lowest filling of the orbitals (14 atoms, 9 k-points, spin-polarised, light settings): 14 s on 4 vCPUs (Intel Xeon).", "Together these used 78 vCPU-minutes."]}}